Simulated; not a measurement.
{"formula": "BaSrRhO3", "space_group": "C2/m", "property": "electric field gradients and quadrupole couplings", "method": {"name": "r²SCAN", "program": "dft", "known_error": "In our tests on 74 crystals, none a known magnet or with a U, 83 quadrupole couplings lay typically 10% from the measured ones, but small ones can be far off, and in four salts with nearly degenerate d orbitals Fe's Mössbauer splittings were mostly 1.6 to 3 times too large."}, "notes": ["The gradients are for atoms at rest. Vzz is the tensor's principal value of largest size. A coupling is the size of eQVzz/h, for the isotope's tabulated quadrupole moment Q (Stone, IAEA, INDC(NDS)-0833, 2021). A site's number counts its element's sites in the structure's order.", "The gradients are those of the magnetic state, whose order, uneven filling of the orbitals or slight distortion can give a site a gradient or an asymmetry that the structure's symmetry forbids. Where it makes a site's atoms differ, the largest is given. An NQR line leaves out the hyperfine field of that order, which would split it.", "The remaining notes are on the crystal's structure and ground state.", "Without a U, r²SCAN can turn an insulating oxide or halide with moments into a metal.", "r²SCAN can give a metal moments that are too large, or that the real one lacks, and can choose the wrong order."], "caution": "Some of these results are doubtful; see the notes after them.", "structure": {"cell": {"a": 13.693, "b": 3.893, "c": 7.561, "beta": 105.91}, "sites": [["Ba", "4i", 0.1446, 0, 0.0747], ["Sr", "4i", 0.1501, 0, 0.5723], ["Rh", "4i", 0.5, 0, 0.2687], ["O", "4i", 0.0002, 0, 0.7287], ["O", "4i", 0.3412, 0, 0.6558], ["O", "4i", 0.3423, 0, 0.1876]], "relaxed_in": "r²SCAN", "starting_structure": "a calculated one from the Alexandria database"}, "values": {"sites": {"Ba": {"Vzz_1e21_V_per_m2": -7.44, "asymmetry": 0.03, "isotope": "137Ba", "quadrupole_coupling_size_MHz": 42.5, "highest_NQR_line_MHz": 21.2}, "Sr": {"Vzz_1e21_V_per_m2": 1.31, "asymmetry": 0.74, "isotope": "87Sr", "quadrupole_coupling_size_MHz": 9.63, "highest_NQR_line_MHz": 1.53}, "Rh": {"Vzz_1e21_V_per_m2": -11.0, "asymmetry": 0.97}, "O1": {"Vzz_1e21_V_per_m2": 8.01, "asymmetry": 0.47, "Vzz_axis": "along b (towards a neighbouring Rh)", "isotope": "17O", "quadrupole_coupling_size_MHz": 4.96, "highest_NQR_line_MHz": 1.43}, "O2": {"Vzz_1e21_V_per_m2": 7.75, "asymmetry": 0.01, "Vzz_axis": "towards a neighbouring Rh", "isotope": "17O", "quadrupole_coupling_size_MHz": 4.8, "highest_NQR_line_MHz": 1.44}, "O3": {"Vzz_1e21_V_per_m2": 7.5, "asymmetry": 0.03, "Vzz_axis": "towards a neighbouring Rh", "isotope": "17O", "quadrupole_coupling_size_MHz": 4.64, "highest_NQR_line_MHz": 1.39}}}, "ground_state": {"method": "r²SCAN", "program": "dft", "energy_above_hull_meV_per_atom": 29, "magnetic_order": "ferromagnetic", "kind_of_order_is_decided_in_this_method": false}, "notes_on_the_results": {"notes": ["By Löwdin's projections, O1's p orbital along the axis of Vzz holds 1.52 electrons, and the two across it 1.69 each on average; O2's p orbital along the axis of Vzz holds 1.54 electrons, and the two across it 1.72 each on average; O3's p orbital along the axis of Vzz holds 1.53 electrons, and the two across it 1.72 each on average. These counts move charge from anions to cations, so they compare only between sites with like neighbours, and to about 0.03 electron. In our tests an imbalance of under 0.2 electron followed the gradient poorly.", "At Ba, Sr and Rh, a coarser mesh of k-points may change the gradient by up to a quarter, or by 0.04 × 10²¹ V/m² where it is small.", "Where the asymmetry is near 1, Vzz's sign and axis say little.", "The remaining notes are on the crystal's structure and ground state.", "The magnetic order is undecided, since the lowest states are too close to rank with confidence.", "The ground state leaves out spin–orbit coupling, which is strong on Rh, and can change or remove the moments, and with them the order and any gap."]}, "run_times": {"this_property": ["r²SCAN single point with electric field gradients, 2 runs (12 atoms, spin-polarised): 43 s (540 k-points) and 57 s (972 k-points) on 16 vCPUs (AMD EPYC).", "r²SCAN single point (12 atoms, 540 k-points, spin-polarised): 52 s on 16 vCPUs (AMD EPYC).", "Together these used 41 vCPU-minutes."]}}